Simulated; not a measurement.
{"material": "amorphous SiO₂/largely crystalline HfO₂ with an oxide layer of 75% Tb and 25% Sc", "family": "dipole layers between amorphous silica and largely crystalline hafnia", "design": {"dopant": "Sc", "codopant": "Tb", "share": 75}, "added_cations_1e14_per_cm2": {"Sc": 1.81, "Tb": 5.44}, "method": "Learned potentials made this structure. NEP89 quenched the two films, and PET-MAD relaxed them, and then, with every mass set to 25 u, melted the middle of the stack at 5000 K, held it at 3200 K for 4.5 ps, cooled it to 1400 K in 9 ps and then to 100 K, and relaxed it. r²SCAN in our DFT code at 500 eV (PAW, Γ point, dipole correction) then relaxed it for up to 12 steps, towards 0.12 eV/Å. Atoms tagged 0 stayed where the potentials put them, and those tagged 2 moved as one body. The undoped stacks' and crystalline oxides' values were calculated beforehand in our DFT code, with the same PAW files. A threshold shift is the vacuum step of a blank, which is the same stack with a layer of HfO₂, less this stack's. The learned potential is poor for open 4f shells, so it melted Y in place of Tb, and only the DFT relaxation tells the two apart. There Tb is trivalent, with its 4f electrons held in the core, so their levels are left out of the gap.", "check_against_measurements": "This method missed its check: for six elements, differences between mean shifts were 0.32 V off, where 0.25 was allowed and predicting no change gives 0.44. That supports a large change's direction, and not its size. The other quantities are unchecked. Measured with Sc alone, in other stacks: −0.05 V for a whole film of its oxide, with fixed charge taken out (Adachi et al., ECS Transactions 11(4), 157, 2007). No measured shift was compared for Tb.", "limits": "There is no silicon channel, gate metal or fixed charge, and the layer was put at the interface by hand. The potentials have no explicit long-range electrostatics. PET-MAD's energies favour large dipoles more than r²SCAN's do, so it probably exaggerates differences between layers. The slab's free faces can set its gap. The melt's height is fixed by an assumed volume for each oxide, which the added thickness mostly repeats.", "note": "This is one small glass. Its step scatters from glass to glass by 0.6 to 1.2 V, depending on the layer, so only the mean of many is a prediction. A state's shares are as our DFT code divides it among the atoms, and another division would give other shares.", "caution": "Some of these results are doubtful; see the notes after them.", "zero_of_the_shifts": "The blank only adds HfO₂ to HfO₂, which should shift nothing, yet its vacuum step lies 0.26 ± 0.05 V from that of the stack with no layer, for an unknown cause. So the zero of these shifts is unsure by about that much, and those from the blank were mostly more negative than the measured ones. This layer's mean shift is negative from the blank and positive from the stack with no layer, so the calculation doesn't show which way it moves a threshold.", "threshold_shift_of_all_cells_V": {"mean": -0.254, "standard_error": 0.078, "cells": 127, "mean_from_the_stack_with_no_layer": 0.014}, "r2SCAN": {"vacuum_step_hafnia_less_silica_eV": -1.196, "slab_gap_eV": 4.115, "highest_filled_state_shares": {"Si": 0.01, "O": 0.94, "Hf": 0.02, "Tb": 0.02, "Sc": 0.02}, "lowest_empty_state_shares": {"Si": 0.02, "O": 0.25, "Hf": 0.03, "Tb": 0.05, "Sc": 0.66}, "threshold_shift_V": 0.575, "largest_force_left_eV_per_angstrom": 0.106, "dopants": {"Sc": {"effective_coordination_number": 5.37, "oxygen_bond_angstrom": 2.111, "share_of_its_oxygens_on_Si": 0.5, "share_of_its_oxygens_on_Hf": 0.42}, "Tb": {"effective_coordination_number": 5.09, "oxygen_bond_angstrom": 2.27, "share_of_its_oxygens_on_Si": 0.58, "share_of_its_oxygens_on_Hf": 0.46}}, "Si_O_Si_bridges": 40, "oxygens_on_one_Si": 16, "O_O_bonds": 0}, "structure_from_the_learned_potentials": {"cell_angstrom": [10.5, 10.5, 29.0], "elements": "Si O O Si Si O O O O Si O O O Si O Si O Si O O O O Si O Si Si Si Si O O Si O O O Si Si Si Si O O O O Si O O O Si O O O O O O O O Si O O O O O O O O O Si O Si O Si O Si O O O Hf O O Hf O Hf Hf Hf O O Hf Hf O Hf O O O Hf O Hf O O O O O Hf Hf O O Hf O Hf O O O O O O Hf Hf O O Hf O O O O O Hf O Hf O O O Hf O Hf O O O Hf Hf O O Hf O O O O O O Tb Sc O Tb O O O O O Tb O O Tb Tb O O Sc Tb", "tags": "01111010111010101101110001110011001101001000010100111111110111100010000121221121212121122221121111212221221111211112212212112222221221121211212111111111111111111111", "positions_angstrom": [[6.169, 8.598, 8.396], [9.127, 8.445, 10.648], [9.498, 3.068, 9.799], [10.072, 9.762, 10.304], [8.825, 6.991, 14.408], [3.147, 6.063, 6.637], [5.43, 6.176, 11.574], [7.966, 6.501, 5.894], [5.45, 7.948, 9.654], [7.523, 2.092, 17.072], [9.321, 6.903, 12.882], [3.481, 0.656, 8.057], [2.897, 4.966, 10.613], [1.668, 5.991, 7.327], [5.23, 8.77, 12.105], [1.436, 3.488, 6.028], [0.116, 9.348, 13.958], [1.209, 10.066, 12.962], [7.749, 8.847, 8.588], [0.9, 5.593, 13.705], [5.238, 1.022, 10.073], [3.21, 7.491, 10.913], [9.06, 3.06, 6.374], [9.16, 4.525, 7.018], [2.323, 1.757, 8.245], [8.665, 3.538, 11.121], [6.084, 4.734, 11.75], [2.195, 6.386, 10.368], [2.502, 4.258, 5.015], [5.231, 5.897, 5.237], [9.111, 8.139, 9.009], [8.076, 2.453, 12.212], [0.892, 1.212, 8.766], [1.892, 6.64, 8.807], [4.828, 7.637, 11.095], [10.47, 5.83, 12.42], [6.396, 6.218, 6.381], [2.686, 2.046, 13.618], [6.425, 4.864, 7.318], [9.197, 1.808, 7.407], [0.6, 10.124, 11.464], [5.918, 7.503, 7.237], [6.14, 3.351, 6.741], [2.119, 2.193, 6.692], [5.834, 2.175, 7.811], [2.924, 2.717, 9.469], [3.899, 4.96, 5.664], [4.14, 1.289, 13.623], [10.445, 3.09, 5.433], [4.702, 3.563, 5.992], [2.593, 9.363, 13.053], [9.65, 4.414, 12.133], [7.369, 4.47, 10.752], [0.761, 6.366, 11.137], [6.561, 4.531, 13.309], [3.34, 3.46, 10.865], [4.962, 3.539, 11.328], [9.216, 0.59, 9.883], [7.493, 2.953, 5.859], [7.589, 7.938, 14.724], [5.324, 4.738, 16.403], [10.462, 9.086, 8.827], [1.884, 8.508, 15.948], [9.209, 6.753, 8.225], [0.376, 6.528, 6.407], [5.028, 0.92, 8.475], [6.562, 0.002, 13.514], [9.854, 1.72, 8.89], [5.696, 10.062, 7.975], [9.309, 6.097, 6.777], [1.32, 4.409, 7.388], [0.401, 8.804, 15.479], [7.385, 10.122, 22.167], [0.49, 8.659, 18.342], [2.132, 2.387, 23.933], [5.636, 3.758, 22.458], [3.82, 5.909, 18.314], [5.564, 8.667, 20.102], [3.887, 6.342, 23.56], [2.141, 8.714, 20.373], [2.135, 3.757, 22.46], [5.55, 9.325, 17.945], [9.135, 9.009, 22.46], [7.673, 2.041, 15.408], [5.638, 5.197, 23.984], [9.101, 4.653, 18.689], [0.354, 7.435, 19.938], [7.384, 7.597, 21.976], [0.387, 6.344, 23.56], [0.382, 7.596, 21.976], [9.135, 7.638, 23.933], [7.507, 8.538, 18.302], [2.16, 10.044, 18.615], [5.637, 10.447, 23.983], [2.091, 4.763, 18.375], [10.093, 7.332, 15.447], [7.327, 5.493, 18.422], [9.451, 3.513, 20.271], [2.132, 7.637, 23.935], [2.304, 0.679, 16.965], [2.134, 9.008, 22.462], [7.387, 6.343, 23.56], [3.88, 7.596, 21.977], [8.541, 5.469, 14.965], [0.386, 1.094, 23.558], [0.385, 10.121, 22.17], [0.547, 2.243, 19.884], [5.542, 6.131, 20.058], [2.153, 0.95, 20.053], [9.891, 9.878, 16.273], [0.382, 2.345, 21.974], [4.268, 7.274, 14.698], [0.085, 5.611, 17.77], [0.402, 5.25, 15.59], [7.233, 7.188, 19.858], [9.135, 10.447, 23.984], [3.879, 2.345, 21.974], [5.453, 4.606, 18.394], [0.387, 4.873, 22.171], [2.136, 10.446, 23.984], [2.164, 3.527, 20.282], [5.633, 2.388, 23.929], [1.922, 6.191, 19.846], [3.835, 7.299, 19.891], [2.138, 5.195, 23.985], [3.886, 1.094, 23.558], [9.133, 2.388, 23.929], [3.886, 4.872, 22.17], [5.633, 7.638, 23.932], [9.136, 3.759, 22.458], [2.196, 5.405, 16.386], [7.386, 1.095, 23.556], [3.885, 10.121, 22.17], [7.752, 0.516, 17.532], [2.54, 2.693, 15.107], [5.635, 9.009, 22.459], [3.897, 2.158, 19.862], [7.381, 2.348, 21.973], [5.402, 3.444, 20.196], [9.215, 9.714, 18.383], [9.137, 5.197, 23.984], [9.147, 6.323, 20.006], [7.386, 4.874, 22.168], [5.429, 10.323, 16.139], [10.474, 0.752, 18.641], [1.322, 1.093, 13.593], [7.555, 10.169, 15.224], [3.427, 7.169, 16.467], [3.62, 3.283, 18.158], [0.568, 1.775, 16.321], [6.098, 2.587, 17.587], [4.362, 0.548, 18.687], [9.226, 8.943, 20.283], [0.838, 3.154, 18.053], [2.611, 2.885, 12.201], [6.041, 6.159, 15.105], [3.551, 8.568, 18.233], [10.188, 3.443, 15.142], [4.479, 9.383, 13.963], [5.938, 1.332, 12.014], [5.46, 7.627, 16.952], [8.721, 3.024, 17.564], [8.356, 3.514, 14.087], [4.198, 1.826, 16.475]]}, "structure_after_r2SCAN": {"cell_angstrom": [10.5, 10.5, 29.0], "elements": "Si O O Si Si O O O O Si O O O Si O Si O Si O O O O Si O Si Si Si Si O O Si O O O Si Si Si Si O O O O Si O O O Si O O O O O O O O Si O O O O O O O O O Si O Si O Si O Si O O O Hf O O Hf O Hf Hf Hf O O Hf Hf O Hf O O O Hf O Hf O O O O O Hf Hf O O Hf O Hf O O O O O O Hf Hf O O Hf O O O O O Hf O Hf O O O Hf O Hf O O O Hf Hf O O Hf O O O O O O Tb Sc O Tb O O O O O Tb O O Tb Tb O O Sc Tb", "tags": "01111010111010101101110001110011001101001000010100111111110111100010000121221121212121122221121111212221221111211112212212112222221221121211212111111111111111111111", "positions_angstrom": [[6.169, 8.598, 8.396], [9.14, 8.478, 10.63], [9.551, 3.099, 9.732], [10.062, 9.794, 10.25], [8.831, 6.955, 14.352], [3.147, 6.063, 6.637], [5.46, 6.113, 11.476], [7.966, 6.501, 5.894], [5.42, 7.941, 9.622], [7.612, 2.041, 16.851], [9.25, 6.919, 12.805], [3.481, 0.656, 8.057], [2.678, 4.932, 10.715], [1.668, 5.991, 7.327], [5.353, 8.628, 12.106], [1.436, 3.488, 6.028], [0.272, 9.171, 13.711], [1.29, 10.065, 12.803], [7.749, 8.847, 8.588], [0.9, 5.63, 13.543], [5.227, 1.027, 10.073], [3.235, 7.436, 10.92], [9.06, 3.06, 6.374], [9.16, 4.525, 7.018], [2.323, 1.757, 8.245], [8.685, 3.544, 11.025], [6.06, 4.663, 11.618], [2.151, 6.407, 10.372], [2.502, 4.258, 5.015], [5.231, 5.897, 5.237], [9.115, 8.147, 8.995], [8.186, 2.429, 12.114], [0.892, 1.212, 8.766], [1.892, 6.64, 8.807], [4.85, 7.581, 11.066], [10.421, 5.91, 12.304], [6.396, 6.218, 6.381], [2.67, 2.026, 13.573], [6.425, 4.864, 7.318], [9.197, 1.808, 7.407], [0.624, 10.236, 11.344], [5.918, 7.503, 7.237], [6.14, 3.351, 6.741], [2.119, 2.193, 6.692], [5.834, 2.175, 7.811], [2.918, 2.778, 9.391], [3.899, 4.96, 5.664], [4.161, 1.352, 13.712], [10.445, 3.09, 5.433], [4.702, 3.563, 5.992], [2.75, 9.538, 12.74], [9.619, 4.501, 11.985], [7.32, 4.35, 10.608], [0.686, 6.545, 11.055], [6.536, 4.376, 13.15], [3.257, 3.46, 10.82], [4.872, 3.562, 11.22], [9.172, 0.605, 9.853], [7.493, 2.953, 5.859], [7.599, 7.899, 14.66], [5.33, 4.628, 16.14], [10.444, 9.108, 8.78], [1.981, 8.469, 15.722], [9.209, 6.753, 8.225], [0.376, 6.528, 6.407], [5.028, 0.92, 8.475], [6.56, -0.003, 13.343], [9.854, 1.72, 8.89], [5.696, 10.062, 7.975], [9.309, 6.097, 6.777], [1.32, 4.409, 7.388], [0.489, 8.731, 15.268], [7.466, 10.013, 21.88], [0.557, 8.567, 18.047], [2.212, 2.277, 23.645], [5.717, 3.649, 22.17], [3.898, 5.817, 18.077], [5.646, 8.578, 19.839], [3.968, 6.232, 23.273], [2.201, 8.626, 20.084], [2.216, 3.647, 22.172], [5.617, 9.226, 17.703], [9.216, 8.899, 22.173], [7.736, 1.987, 15.189], [5.719, 5.087, 23.696], [9.173, 4.587, 18.457], [0.426, 7.326, 19.639], [7.465, 7.487, 21.688], [0.468, 6.234, 23.273], [0.463, 7.486, 21.688], [9.216, 7.528, 23.646], [7.583, 8.471, 18.021], [2.227, 9.963, 18.334], [5.718, 10.337, 23.696], [2.183, 4.672, 18.156], [10.137, 7.285, 15.337], [7.406, 5.422, 18.138], [9.521, 3.41, 20.002], [2.213, 7.527, 23.648], [2.402, 0.613, 16.702], [2.215, 8.898, 22.174], [7.468, 6.234, 23.272], [3.961, 7.486, 21.689], [8.547, 5.422, 14.845], [0.466, 0.984, 23.27], [0.466, 10.012, 21.882], [0.63, 2.16, 19.606], [5.63, 6.056, 19.791], [2.24, 0.876, 19.76], [9.995, 9.854, 15.998], [0.462, 2.235, 21.686], [4.246, 7.19, 14.467], [0.167, 5.579, 17.598], [0.471, 5.187, 15.411], [7.315, 7.104, 19.576], [9.216, 10.337, 23.696], [3.96, 2.235, 21.687], [5.539, 4.528, 18.14], [0.468, 4.763, 21.883], [2.217, 10.336, 23.697], [2.243, 3.438, 20.015], [5.714, 2.279, 23.642], [2.013, 6.104, 19.617], [3.908, 7.209, 19.625], [2.219, 5.086, 23.698], [3.967, 0.985, 23.271], [9.213, 2.279, 23.642], [3.966, 4.762, 21.883], [5.714, 7.528, 23.644], [9.216, 3.649, 22.17], [2.256, 5.36, 16.177], [7.467, 0.985, 23.269], [3.966, 10.011, 21.883], [7.866, 0.478, 17.305], [2.473, 2.775, 14.994], [5.716, 8.899, 22.172], [3.992, 2.057, 19.585], [7.462, 2.238, 21.686], [5.484, 3.36, 19.927], [9.295, 9.634, 18.117], [9.217, 5.087, 23.696], [9.208, 6.228, 19.779], [7.467, 4.764, 21.88], [5.536, 10.254, 15.93], [10.557, 0.664, 18.381], [1.33, 1.024, 13.613], [7.631, 10.127, 15.023], [3.473, 7.079, 16.256], [3.699, 3.199, 17.912], [0.605, 1.691, 16.071], [6.189, 2.534, 17.365], [4.464, 0.45, 18.433], [9.308, 8.843, 19.997], [0.903, 3.096, 17.796], [2.583, 2.727, 12.1], [6.032, 6.085, 14.847], [3.618, 8.483, 17.976], [10.228, 3.414, 14.902], [4.523, 9.349, 13.874], [5.982, 1.457, 11.985], [5.506, 7.523, 16.708], [8.823, 2.973, 17.302], [8.419, 3.485, 13.956], [4.287, 1.796, 16.191]]}, "notes_on_the_results": {"known_limit": "Where our DFT code holds a lanthanide's 4f shell in the core, it uses pslibrary's PAW files with an added f projector. That projector was set by agreement with VASP, so a repeat in VASP isn't wholly independent. "}, "run_times": ["melt and quench of 2 cells with the learned potential PET-MAD, 64 runs (164 atoms): 1,965 to 4,419 s each on 4 vCPUs (AMD EPYC, Intel Xeon).", "r²SCAN relaxation in our DFT code, 128 runs (164 atoms): 109 to 863 s each on 16 vCPUs (AMD EPYC, Intel Xeon).", "HSE06 single point in our DFT code, 4 runs (164 atoms): 542 to 845 s each on 16 vCPUs (AMD EPYC, Intel Xeon)."]}